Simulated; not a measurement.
{"formula": "LaYSe3", "space_group": "Pnma", "property": "phonon spectrum", "method": {"name": "harmonic phonons by finite displacements in r²SCAN+rVV10", "program": "The DFT code for the forces and phonopy 4.13 for the interpolation, with our own scripts for the force constants and sums", "known_error": "In our tests of r²SCAN on insulators without moments, the highest optical frequency at Γ, without any longitudinal shift, was typically 1.3% from the measured one (91 crystals) and the entropy at 298 K 1.2% (62), with nine in ten within about 6 and 4%, but one soft polar mode was 30% too low."}, "notes": ["The force constants are from frozen waves at 8 distinct wavevectors, on a superlattice that is at least 8 Å across.", "The LO–TO splitting is from Born charges and ε∞ found by perturbation theory with r²SCAN.", "The optical frequencies at Γ are without the shift of the longitudinal modes.", "On a superlattice under 10 Å across the displacements may be off by 5% or more, since it has few of the long waves on which they rest.", "The sums over the modes are given whether or not the crystal survives to each temperature, and leave out anharmonicity and thermal expansion.", "An instability between the calculated wavevectors could be missed, as could a weak one to a uniform strain.", "The Debye temperature is that of a Debye spectrum with the same mean frequency, and can lie far from the usual one, which rests on the sound waves.", "The dispersion's lines are in the reciprocal axes of the conventional cell, and run from Γ up to the wave that doubles the primitive cell. A point with * is interpolated, which is least sure for the lowest branches, and can make a real mode imaginary. At ζ = 0 the longitudinal modes have their shift for that direction. On a superlattice under 10 Å across, a low mode with * can be off by half or more, as one was in our test of HfVGe.", "Wavevectors q are in the reciprocal axes of the conventional cell."], "caution": "The crystal's structure or ground state is in some doubt; see the notes after the results.", "values": {"has_imaginary_modes": false, "highest_frequency_cm-1": 237, "optical_frequencies_at_gamma_cm-1": [46, 48, 51, 51, 69, 73, 77, 78, 84, 84, 86, 86, 95, 95, 96, 97, 100, 114, 116, 116, 117, 120, 126, 129, 129, 134, 136, 138, 140, 141, 141, 142, 144, 144, 147, 149, 150, 154, 154, 156, 159, 162, 162, 165, 166, 167, 168, 172, 173, 184, 184, 189, 191, 192, 203, 208, 228], "highest_longitudinal_frequency_at_gamma_cm-1": 237, "frequencies_at_zone_boundary_cm-1": {"q = (0, 0, 1/2)": [26, 26, 26, 26, 41, 41, 65, 65, 68, 68, 84, 84, 85, 85, 94, 94, 96, 96, 99, 99, 116, 116, 118, 118, 127, 127, 130, 130, 133, 133, 140, 140, 141, 141, 143, 143, 144, 144, 151, 151, 156, 156, 160, 160, 160, 160, 165, 165, 168, 168, 176, 176, 187, 187, 191, 191, 205, 205, 229, 229], "q = (1/2, 0, 0)": [45, 45, 50, 50, 57, 57, 61, 61, 68, 68, 76, 76, 84, 84, 88, 88, 88, 88, 103, 103, 110, 110, 113, 113, 121, 121, 126, 126, 130, 130, 136, 136, 145, 145, 149, 149, 149, 149, 153, 153, 154, 154, 162, 162, 164, 164, 164, 164, 165, 165, 168, 168, 190, 190, 196, 196, 209, 209, 222, 222], "q = (1/2, 0, 1/2)": [46, 46, 46, 46, 60, 60, 62, 62, 62, 62, 83, 83, 84, 84, 87, 87, 94, 94, 96, 96, 106, 106, 112, 112, 126, 126, 128, 128, 128, 128, 139, 139, 143, 143, 144, 144, 151, 151, 152, 152, 156, 156, 161, 161, 164, 164, 164, 164, 166, 166, 169, 169, 190, 190, 194, 194, 208, 208, 223, 223], "q = (1/2, 1/2, 0)": [76, 76, 76, 76, 82, 82, 82, 82, 88, 88, 88, 88, 94, 94, 94, 94, 106, 106, 106, 106, 118, 118, 118, 118, 124, 124, 124, 124, 134, 134, 134, 134, 142, 142, 142, 142, 148, 148, 148, 148, 162, 162, 162, 162, 166, 166, 166, 166, 176, 176, 176, 176, 188, 188, 188, 188, 194, 194, 194, 194], "q = (1/2, 1/2, 1/2)": [77, 77, 77, 77, 82, 82, 82, 82, 87, 87, 87, 87, 96, 96, 96, 96, 106, 106, 106, 106, 118, 118, 118, 118, 125, 125, 125, 125, 134, 134, 134, 134, 142, 142, 142, 142, 147, 147, 147, 147, 162, 162, 162, 162, 165, 165, 165, 165, 179, 179, 179, 179, 185, 185, 185, 185, 195, 195, 195, 195], "q = (0, 1/2, 0)": [77, 77, 79, 79, 83, 83, 84, 84, 87, 87, 90, 90, 91, 91, 95, 95, 106, 106, 106, 106, 112, 112, 115, 115, 118, 118, 126, 126, 130, 130, 133, 133, 139, 139, 146, 146, 147, 147, 156, 156, 163, 163, 163, 163, 166, 166, 167, 167, 175, 175, 179, 179, 184, 184, 184, 184, 194, 194, 198, 198], "q = (0, 1/2, 1/2)": [78, 78, 81, 81, 82, 82, 82, 82, 87, 87, 88, 88, 95, 95, 98, 98, 102, 102, 105, 105, 113, 113, 114, 114, 119, 119, 127, 127, 128, 128, 135, 135, 137, 137, 145, 145, 149, 149, 157, 157, 161, 161, 166, 166, 168, 168, 169, 169, 170, 170, 173, 173, 184, 184, 190, 190, 195, 195, 195, 195]}, "dispersion_cm-1": {"(ζ, 0, 0)": {"ζ = 0": [0, 0, 0, 46, 48, 51, 51, 70, 73, 77, 78, 84, 84, 86, 86, 95, 95, 96, 97, 101, 114, 116, 116, 118, 120, 126, 129, 129, 134, 136, 138, 140, 141, 141, 144, 144, 147, 149, 150, 154, 154, 156, 159, 162, 162, 165, 166, 167, 169, 172, 173, 179, 184, 184, 189, 191, 203, 208, 213, 234], "ζ = 1/4*": [26, 30, 41, 45, 45, 56, 58, 62, 70, 77, 80, 80, 82, 88, 89, 91, 91, 94, 96, 101, 107, 113, 116, 120, 120, 124, 126, 131, 132, 137, 138, 138, 141, 142, 144, 145, 148, 150, 152, 153, 155, 156, 159, 160, 160, 163, 165, 166, 167, 167, 176, 179, 186, 188, 190, 192, 204, 213, 214, 230], "ζ = 1/2": [45, 45, 50, 50, 57, 57, 61, 61, 68, 68, 76, 76, 84, 84, 88, 88, 88, 88, 103, 103, 110, 110, 113, 113, 121, 121, 126, 126, 130, 130, 136, 136, 145, 145, 149, 149, 149, 149, 153, 153, 154, 154, 162, 162, 164, 164, 164, 164, 165, 165, 168, 168, 190, 190, 196, 196, 209, 209, 222, 222]}, "(0, ζ, 0)": {"ζ = 0": [0, 0, 0, 46, 48, 51, 51, 69, 73, 77, 78, 84, 84, 86, 86, 95, 95, 96, 97, 100, 114, 116, 116, 117, 120, 126, 129, 129, 134, 136, 138, 140, 141, 141, 142, 144, 144, 147, 149, 150, 154, 154, 156, 159, 162, 165, 166, 167, 169, 172, 173, 184, 184, 189, 191, 192, 203, 208, 228, 237], "ζ = 1/4*": [48, 53, 66, 66, 66, 67, 71, 83, 83, 93, 94, 95, 95, 96, 99, 99, 104, 105, 107, 111, 111, 114, 114, 114, 115, 119, 122, 123, 123, 127, 129, 131, 135, 142, 145, 146, 151, 153, 153, 155, 158, 159, 161, 162, 166, 166, 167, 168, 169, 171, 172, 173, 180, 187, 190, 190, 194, 201, 205, 227], "ζ = 1/2": [77, 77, 79, 79, 83, 83, 84, 84, 87, 87, 90, 90, 91, 91, 95, 95, 106, 106, 106, 106, 112, 112, 115, 115, 118, 118, 126, 126, 130, 130, 133, 133, 139, 139, 146, 146, 147, 147, 156, 156, 163, 163, 163, 163, 166, 166, 167, 167, 175, 175, 179, 179, 184, 184, 184, 184, 194, 194, 198, 198]}, "(0, 0, ζ)": {"ζ = 0": [0, 0, 0, 46, 48, 51, 51, 69, 73, 77, 78, 84, 84, 86, 86, 95, 96, 97, 100, 101, 116, 116, 117, 120, 122, 126, 129, 133, 134, 136, 138, 140, 141, 141, 142, 144, 144, 148, 149, 150, 154, 156, 157, 159, 162, 162, 165, 166, 167, 169, 173, 180, 184, 189, 191, 192, 200, 208, 228, 230], "ζ = 1/4*": [13, 13, 21, 38, 38, 58, 59, 60, 70, 74, 80, 84, 85, 86, 90, 95, 96, 97, 100, 100, 116, 116, 117, 121, 124, 126, 130, 130, 134, 136, 137, 141, 141, 141, 142, 144, 144, 145, 150, 152, 155, 156, 157, 160, 161, 162, 165, 166, 167, 168, 173, 179, 185, 189, 190, 191, 202, 207, 228, 230], "ζ = 1/2": [26, 26, 26, 26, 41, 41, 65, 65, 68, 68, 84, 84, 85, 85, 94, 94, 96, 96, 99, 99, 116, 116, 118, 118, 127, 127, 130, 130, 133, 133, 140, 140, 141, 141, 143, 143, 144, 144, 151, 151, 156, 156, 160, 160, 160, 160, 165, 165, 168, 168, 176, 176, 187, 187, 191, 191, 205, 205, 229, 229]}}, "density_of_states": {"bin_width_cm-1": 20, "percent_of_modes": [0, 1, 3, 9, 14, 14, 14, 16, 16, 10, 3, 1]}, "mean_frequency_cm-1": 131, "mean_frequency_by_element_cm-1": {"La": 112, "Y": 134, "Se": 136}, "debye_temperature_of_the_mean_frequency_K": 251, "widest_gap_cm-1": 0, "zero_point_energy_meV_per_atom": 24.4, "vibrational_free_energy_meV_per_atom": {"50 K": 24, "100 K": 19, "200 K": -4, "298 K": -39, "600 K": -189, "1000 K": -447}, "vibrational_entropy_J_per_K_mol_atoms": {"50 K": 4.4, "100 K": 14.3, "200 K": 29.0, "298 K": 38.4, "600 K": 55.5, "1000 K": 68.2}, "isochoric_heat_capacity_J_per_K_mol_atoms": {"50 K": 9.5, "100 K": 18.5, "200 K": 23.0, "298 K": 24.1, "600 K": 24.7, "1000 K": 24.9}, "isochoric_specific_heat_at_298_K_J_per_g_K": 0.259, "mean_on_site_force_constant_N_per_m": {"La": 116, "Y": 106, "Se": 94}, "rms_displacement_along_one_axis_at_298_K_Å": {"La": 0.084, "Y": 0.09, "Se": 0.089}, "rms_displacement_along_one_axis_at_0_K_Å": {"La": 0.036, "Y": 0.041, "Se": 0.042}, "rms_displacement_by_axis_at_298_K_Å": {"La": {"a": 0.085, "b": 0.074, "c": 0.092}, "Y": {"a": 0.1, "b": 0.081, "c": 0.088}, "Se": {"a": 0.091, "b": 0.086, "c": 0.09}}}, "structure": {"cell": {"a": 7.782, "b": 4.198, "c": 16.047}, "sites": [["La", "4c", 0.1396, 0.25, 0.2001], ["Y", "4c", 0.272, 0.25, 0.9567], ["Se", "4c", 0.0099, 0.25, 0.3951], ["Se", "4c", 0.1526, 0.25, 0.7846], ["Se", "4c", 0.3742, 0.25, 0.5602]], "relaxed_in": "r²SCAN+rVV10", "starting_structure": "a calculated one from the Alexandria database"}, "ground_state": {"method": "r²SCAN+rVV10", "program": "dft", "energy_above_hull_meV_per_atom": 3, "magnetic_order": "none"}, "notes_on_the_results": {"notes": ["The zone's boundary is listed only where a wave doubles the cell. The softest mode there has 48% of its kinetic energy on Se, 33% on La and 19% on Y, and moves the atoms mostly along a.", "The spectrum has no gap wider than 6 cm⁻¹.", "The remaining notes are on the crystal's structure and ground state.", "At its size, the gap in r²SCAN+rVV10 is typically 20 to 40% too narrow, by our tests, and can be under half the real one."]}, "run_times": {"this_property": ["r²SCAN+rVV10 single point, 83 runs: from 21 s (20 atoms, 96 k-points) to 2.9 min (40 atoms, 48 k-points) on 16 vCPUs, summing to 2.0 h.", "r²SCAN DFPT permittivity and Born charges with their ground state (20 atoms, 40 k-points, further k-points of its own for the field's response): 2.2 min on 16 vCPUs (Intel Xeon).", "phonopy, phonon spectrum and thermal properties from given force constants (20 atoms): 2 s on 4 vCPUs (AMD EPYC).", "phonopy, phonon density of states from given force constants (20 atoms): 2 s on 4 vCPUs (AMD EPYC).", "phonopy, phonon dispersion from given force constants (20 atoms): 1 s on 4 vCPUs (AMD EPYC).", "Together these used 33 vCPU-hours."]}}